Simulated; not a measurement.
{"film": "amorphous In–Ga–Zn oxide (In:Ga:Zn = 3:2:1)", "defect": "none", "method": "Plane-wave PAW DFT in VASP 6.6.1, with the potentials In_d, Ga_d_GW, Zn, O and H, at 450 eV, in a periodic amorphous cell of about 72 metal atoms, made self-consistent at the one k-point (¼, ¼, ¼). Each run begins with a rough one in PBEsol, which in a charged cell gives a BRMIX warning, as it starts from neutral atoms. Every run is a single point at a structure that r²SCAN relaxed in our DFT code, in a cell that a learned potential had quenched. r²SCAN and LAK are meta-GGAs, and HSE06 is a screened hybrid. A quadrupole coupling, as NMR sees it, is C_Q = eQV_zz/h, where V_zz is the largest principal value in size of the electric field gradient at the nucleus, with the atoms at rest and no spin. η is that tensor's asymmetry, from 0 to 1, and near 1 the sign of C_Q means little. Q is 2.85783 for ²H, −25.58 for ¹⁷O, 772 for ¹¹⁵In, 107 for ⁷¹Ga and 122 for ⁶⁷Zn, in mb (Pyykkö, Mol. Phys. 116, 1328, 2018), the last good to 8%. The cores are frozen, so their polarisation is left out. Semicore r²SCAN frees the s and p shells under the metals' d shells, with their _sv_GW potentials at 520 eV. In, Ga and Zn count as bonded to O within 2.65, 2.35 and 2.5 Å, and to H within 2.45, 2.2 and 2.25, and H to O within 1.3.", "film's_making": "The film is modelled by 8 cubic, periodic and stoichiometric cells of 174 atoms, with no surface and no hydrogen of their own. A learned potential cooled each from a melt, at 10 K/ps from 1,900 to 700 K, at no pressure. r²SCAN relaxed the cells to zero pressure, though a cube keeps a shear stress of about 1 GPa, and aged them: it put a vacancy (neutral, and +2) or a proton at each O, or a hydride beside each metal atom, relaxed, undid that and relaxed again, and kept any form that was over 0.04 eV lower with no O–O or metal–metal bond. A wider search can still find lower ones. A sputtered or ALD film isn't made so, and its structure may differ.", "known_errors": "Against PySCF's r²SCAN with all electrons in 11 small molecules, the gradients at In, Ga and Zn were on average 10 to 12% too small with the usual potentials, and 2 to 4% with semicore ones, which free the next s and p shells. With either they were about 4% too small at O, and 3% too large at H. In four cells of amorphous InGaZnO₄, semicore potentials raised In's by 10%, Ga's by 9% and Zn's by 4%. No value here is corrected for that. In five defects' cells with the usual potentials, a cutoff of 600 eV or four k-points moved an element's in r²SCAN by under 1% on average. No larger cell was tried, and no second code has repeated a film.", "lab_check": "Against seven measured couplings of Zn, Ga and O in crystalline oxides and hydroxides, r²SCAN's median miss was 20%, which misses our bar of 15%, LAK's 20% and HSE06's 18%. r²SCAN's were 20 to 26% too small at three Ga, 43% at the one Zn, and up to 17% too large at three O. With semicore potentials, which we tried afterwards, its median miss was 18%. We found none at In or H, or in a film.", "series": "Quadrupole couplings: perfect cells of amorphous In–Ga–Zn oxide (In:Ga:Zn = 3:2:1)", "cell": {"name": "cell 4", "atoms": "In36 Ga24 Zn12 O102", "side_Å": 13.03, "film's_density_g/cm³": 6.15}, "¹¹⁵In": {"columns": "the atom (and its neighbours), its shortest and longest bonds in Å, C_Q in MHz in r²SCAN, LAK, HSE06 and semicore r²SCAN, and η in r²SCAN", "rows": ["0 (6 O) 2.07 2.51 -322 -322 -340 -347 0.44", "1 (5 O) 2.01 2.35 87 87 92 77 0.79", "2 (5 O) 2.10 2.17 250 246 264 276 0.41", "3 (6 O) 2.05 2.40 -236 -234 -247 -248 0.70", "4 (6 O) 2.09 2.44 -183 -182 -192 -191 0.66", "5 (5 O) 2.07 2.29 149 147 156 171 0.75", "6 (5 O) 2.08 2.32 -285 -280 -303 -323 0.78", "7 (6 O) 2.11 2.39 246 242 260 275 0.44", "8 (6 O) 2.10 2.24 170 169 179 181 0.69", "9 (6 O) 2.09 2.23 -177 -176 -186 -179 0.83", "10 (5 O) 2.11 2.21 122 122 128 143 0.91", "11 (6 O) 2.06 2.41 -299 -296 -318 -316 0.57", "12 (6 O) 2.06 2.41 234 231 247 250 0.40", "13 (6 O) 2.10 2.34 183 181 191 196 0.36", "14 (5 O) 2.03 2.26 209 208 218 235 0.73", "15 (7 O) 2.10 2.62 -319 -317 -338 -339 0.75", "16 (7 O) 2.03 2.59 -281 -279 -297 -293 0.81", "17 (5 O) 2.09 2.38 212 208 223 237 0.41", "18 (6 O) 2.10 2.25 -169 -167 -179 -186 0.86", "19 (6 O) 2.04 2.31 106 104 112 103 0.80", "20 (5 O) 2.05 2.22 236 233 248 252 0.17", "21 (5 O) 2.05 2.27 151 149 159 168 0.73", "22 (6 O) 2.12 2.26 198 195 208 211 0.69", "23 (6 O) 2.08 2.46 -293 -291 -309 -309 0.50", "24 (6 O) 2.12 2.25 -135 -133 -142 -133 0.36", "25 (5 O) 2.02 2.44 -132 -132 -141 -141 0.81", "26 (6 O) 2.11 2.53 191 188 201 206 0.23", "27 (6 O) 2.12 2.23 153 151 162 165 0.30", "28 (5 O) 2.09 2.21 239 237 254 265 0.84", "29 (5 O) 2.08 2.20 156 153 164 174 0.76", "30 (5 O) 2.08 2.43 -262 -259 -276 -293 0.52", "31 (5 O) 2.05 2.24 277 274 290 290 0.34", "32 (6 O) 2.09 2.30 -166 -164 -173 -173 0.59", "33 (6 O) 2.07 2.35 217 216 227 227 0.59", "34 (6 O) 2.07 2.54 -186 -184 -196 -204 0.25", "35 (6 O) 2.09 2.36 318 316 333 339 0.48"], "mean_size_of_C_Q_MHz": {"all": {"r²SCAN": 210, "LAK": 208, "HSE06": 221, "semicore r²SCAN": 225}, "the 14 with 5 O": {"r²SCAN": 198, "LAK": 195, "HSE06": 208, "semicore r²SCAN": 218}, "the 20 with 6 O": {"r²SCAN": 209, "LAK": 207, "HSE06": 220, "semicore r²SCAN": 222}}}, "⁷¹Ga": {"columns": "the atom (and its neighbours), its shortest and longest bonds in Å, C_Q in MHz in r²SCAN, LAK, HSE06 and semicore r²SCAN, and η in r²SCAN", "rows": ["36 (5 O) 1.85 2.08 -27.2 -27.4 -28.3 -29.6 0.76", "37 (4 O) 1.85 1.90 14.9 14.9 15.3 16.5 0.64", "38 (4 O) 1.82 1.87 16.8 16.9 17.3 18.3 0.42", "39 (4 O) 1.82 1.86 -16.1 -16.2 -16.7 -17.6 0.69", "40 (5 O) 1.88 1.99 24.6 24.8 25.4 26.8 0.04", "41 (4 O) 1.83 1.90 16.2 16.2 16.9 17.3 0.48", "42 (4 O) 1.79 1.93 22.4 22.6 23.1 23.8 0.78", "43 (5 O) 1.83 2.22 -24.1 -24.4 -24.7 -25.5 0.83", "44 (4 O) 1.79 1.86 11.3 11.3 11.6 11.5 0.86", "45 (4 O) 1.87 1.93 12.0 12.1 12.5 12.9 0.19", "46 (5 O) 1.84 2.27 16.3 16.6 17.1 17.0 0.29", "47 (4 O) 1.81 1.88 12.7 12.8 13.1 13.7 0.55", "48 (4 O) 1.84 1.86 -10.7 -10.6 -11.2 -11.5 0.54", "49 (5 O) 1.87 2.21 17.2 17.4 17.6 19.1 0.77", "50 (4 O) 1.79 1.90 22.5 22.4 23.2 23.9 0.83", "51 (5 O) 1.83 2.22 23.7 23.9 24.5 26.2 0.67", "52 (5 O) 1.84 2.35 23.0 23.4 23.7 25.2 0.12", "53 (5 O) 1.86 2.05 -20.4 -20.7 -21.3 -22.2 0.17", "54 (5 O) 1.82 2.06 -14.0 -14.1 -14.7 -15.2 0.69", "55 (4 O) 1.82 1.88 9.9 10.0 10.6 10.9 0.83", "56 (4 O) 1.81 1.88 -11.3 -11.2 -12.0 -11.7 0.88", "57 (4 O) 1.83 1.91 25.6 25.7 26.2 28.3 0.27", "58 (5 O) 1.81 2.09 -25.8 -26.1 -26.9 -28.0 0.24", "59 (4 O) 1.82 1.87 -10.8 -10.8 -11.3 -11.9 0.65"], "mean_size_of_C_Q_MHz": {"all": {"r²SCAN": 17.9, "LAK": 18.0, "HSE06": 18.5, "semicore r²SCAN": 19.4}, "the 14 with 4 O": {"r²SCAN": 15.2, "LAK": 15.3, "HSE06": 15.8, "semicore r²SCAN": 16.4}, "the 10 with 5 O": {"r²SCAN": 21.6, "LAK": 21.9, "HSE06": 22.4, "semicore r²SCAN": 23.5}}}, "⁶⁷Zn": {"columns": "the atom (and its neighbours), its shortest and longest bonds in Å, C_Q in MHz in r²SCAN, LAK, HSE06 and semicore r²SCAN, and η in r²SCAN", "rows": ["60 (4 O) 1.91 2.12 32.1 32.7 32.5 33.0 0.45", "61 (4 O) 1.88 2.22 -28.1 -28.3 -29.5 -29.1 0.66", "62 (4 O) 1.88 2.16 30.9 31.3 31.5 31.4 0.53", "63 (5 O) 1.92 2.46 -27.3 -27.7 -28.4 -28.5 0.78", "64 (4 O) 1.90 2.12 26.4 26.9 26.8 27.5 0.78", "65 (4 O) 1.91 2.02 -15.3 -15.5 -15.9 -16.8 0.74", "66 (5 O) 1.92 2.32 -11.2 -11.5 -11.8 -11.2 0.82", "67 (5 O) 2.00 2.12 14.0 14.3 14.0 14.9 0.92", "68 (5 O) 1.96 2.47 12.6 12.8 12.7 13.5 0.41", "69 (5 O) 1.97 2.16 8.6 8.7 8.6 9.2 0.41", "70 (4 O) 1.94 2.24 17.7 18.2 18.2 18.3 0.50", "71 (4 O) 1.93 2.06 21.5 22.0 22.1 22.1 0.29"], "mean_size_of_C_Q_MHz": {"all": {"r²SCAN": 20.5, "LAK": 20.8, "HSE06": 21.0, "semicore r²SCAN": 21.3}, "the 7 with 4 O": {"r²SCAN": 24.6, "LAK": 25.0, "HSE06": 25.2, "semicore r²SCAN": 25.5}, "the 5 with 5 O": {"r²SCAN": 14.7, "LAK": 15.0, "HSE06": 15.1, "semicore r²SCAN": 15.5}}}, "¹⁷O": {"columns": "the atom (and its neighbours), its shortest and longest bonds in Å, C_Q in MHz in r²SCAN, LAK, HSE06 and semicore r²SCAN, and η in r²SCAN", "rows": ["72 (InGaZn2) 1.87 2.16 2.59 2.37 2.73 2.61 0.74", "73 (In3Ga) 1.79 2.59 -3.16 -2.96 -3.32 -3.17 0.77", "74 (In3Ga) 1.88 2.53 2.06 2.00 2.09 2.06 0.88", "75 (In3) 2.09 2.14 4.79 4.45 5.05 4.77 0.48", "76 (In2Ga) 1.92 2.14 4.31 3.99 4.52 4.31 0.79", "77 (In2Zn) 1.88 2.07 6.03 5.58 6.29 6.02 0.20", "78 (InGa2Zn) 1.88 2.22 2.75 2.66 2.79 2.74 0.55", "79 (InGa3) 1.90 2.22 3.89 3.74 4.00 3.89 0.39", "80 (In2Ga) 1.82 2.14 5.32 4.96 5.53 5.31 0.53", "81 (Ga3Zn) 1.89 2.35 4.29 4.08 4.43 4.30 0.26", "82 (InGaZn) 1.84 2.09 5.21 4.87 5.43 5.21 0.93", "83 (In4) 2.09 2.42 3.15 2.89 3.41 3.14 0.52", "84 (InGa2Zn) 1.85 2.15 -3.14 -3.03 -3.24 -3.16 0.47", "85 (In3Zn) 1.92 2.44 -2.60 -2.47 -2.67 -2.58 0.61", "86 (InGa2Zn) 1.86 2.22 2.53 2.45 2.64 2.54 0.60", "87 (In2GaZn) 1.86 2.40 3.68 3.60 3.72 3.67 0.43", "88 (In2Ga) 1.85 2.24 5.04 4.65 5.30 5.06 0.41", "89 (In2Ga2) 1.94 2.27 1.86 1.85 1.89 1.86 0.27", "90 (InGaZn2) 1.86 2.46 3.90 3.59 4.09 3.91 0.68", "91 (In3) 2.01 2.11 4.44 4.09 4.69 4.45 0.58", "92 (In3) 2.05 2.12 5.39 4.98 5.67 5.37 0.20", "93 (In3Zn) 2.11 2.37 5.32 5.02 5.56 5.32 0.16", "94 (In3Ga) 1.93 2.27 1.31 1.24 1.39 1.31 0.63", "95 (InGa2) 1.79 2.12 5.35 4.98 5.59 5.35 0.45", "96 (InGaZn2) 1.90 2.24 2.49 2.42 2.52 2.48 0.26", "97 (InGa2) 1.79 2.12 6.46 6.09 6.65 6.47 0.21", "98 (InGaZn) 1.85 2.17 5.57 5.23 5.76 5.56 0.44", "99 (In3Ga) 1.90 2.36 -1.99 -1.89 -2.10 -1.98 0.74", "100 (In3Ga) 1.96 2.25 4.04 3.73 4.27 4.04 0.52", "101 (In2GaZn) 1.86 2.23 -2.06 -1.94 -2.12 -2.07 0.76", "102 (In2Ga) 1.85 2.10 5.84 5.31 6.13 5.83 0.47", "103 (In2Ga2) 1.88 2.39 -2.38 -2.25 -2.46 -2.39 0.60", "104 (In3Zn) 1.94 2.54 4.73 4.55 4.83 4.70 0.61", "105 (In3Zn) 2.11 2.15 2.84 2.61 3.06 2.83 0.82", "106 (InGaZn) 1.83 2.25 5.19 4.85 5.39 5.21 0.51", "107 (InGa2) 1.83 2.10 4.81 4.43 5.03 4.81 0.13", "108 (InGaZn2) 1.91 2.22 3.81 3.51 4.03 3.83 0.55", "109 (In2GaZn) 1.88 2.62 3.20 2.99 3.32 3.20 0.78", "110 (In3Ga) 1.91 2.23 1.93 1.82 2.00 1.92 0.90", "111 (In3Zn) 2.09 2.32 3.09 2.80 3.34 3.08 0.96", "112 (InGaZn) 1.84 2.13 4.30 3.95 4.54 4.30 0.05", "113 (InGaZn) 1.82 2.16 4.70 4.30 4.95 4.71 0.66", "114 (In2Ga) 1.84 2.16 3.65 3.42 3.84 3.66 0.83", "115 (In2Ga) 1.93 2.16 3.86 3.64 4.01 3.84 0.96", "116 (In4) 2.14 2.44 3.33 3.16 3.45 3.33 0.71", "117 (In3Zn) 2.08 2.24 3.41 3.25 3.54 3.39 0.42", "118 (InGa2) 1.86 2.21 5.17 4.95 5.33 5.19 0.25", "119 (InZn2) 1.93 2.06 3.59 3.30 3.82 3.59 0.60", "120 (In2Ga) 1.84 2.10 4.52 4.28 4.69 4.52 0.91", "121 (GaZn2) 1.84 1.92 5.30 4.89 5.49 5.30 0.34", "122 (In3Ga) 1.97 2.22 2.41 2.28 2.45 2.40 0.32", "123 (InGaZn) 1.95 2.15 3.47 3.27 3.63 3.45 0.68", "124 (In2GaZn) 1.99 2.24 2.26 2.19 2.27 2.24 0.25", "125 (In4) 2.16 2.25 3.16 2.94 3.37 3.15 0.63", "126 (InGaZn) 1.83 2.12 5.93 5.56 6.16 5.93 0.45", "127 (InGa2) 1.82 2.11 3.63 3.36 3.84 3.65 0.85", "128 (In3GaZn) 1.96 2.47 -2.44 -2.40 -2.44 -2.44 0.44", "129 (In2Zn2) 1.93 2.22 2.53 2.40 2.63 2.53 0.45", "130 (In2GaZn) 1.85 2.26 -2.81 -2.70 -2.90 -2.83 0.38", "131 (In2Ga) 1.90 2.16 3.87 3.62 4.04 3.88 0.49", "132 (In2Ga) 1.84 2.15 5.21 4.80 5.51 5.22 0.50", "133 (Ga2Zn) 1.81 2.02 5.40 5.12 5.55 5.42 0.14", "134 (In2Ga) 1.85 2.12 5.66 5.27 5.91 5.67 0.46", "135 (InGa2) 1.86 2.23 -4.05 -3.90 -4.13 -4.05 0.95", "136 (In3Ga) 1.90 2.32 4.57 4.39 4.67 4.57 0.51", "137 (In3Ga) 1.96 2.32 2.24 2.14 2.32 2.24 0.75", "138 (In2Ga) 1.82 2.17 3.27 2.95 3.52 3.28 0.81", "139 (InGa2) 1.84 2.23 4.11 3.86 4.29 4.13 0.20", "140 (In2Ga2) 1.84 2.51 -3.24 3.07 -3.36 -3.25 0.95", "141 (InGa2) 1.91 2.29 -4.48 -4.30 4.64 -4.48 0.99", "142 (In3) 2.08 2.21 5.48 5.14 5.75 5.47 0.23", "143 (Ga2Zn2) 1.88 2.11 -2.67 -2.58 -2.79 -2.69 0.84", "144 (In3) 2.05 2.11 2.15 2.03 2.25 2.15 0.77", "145 (In3) 2.09 2.16 3.09 2.81 3.31 3.09 0.66", "146 (In3Ga) 1.94 2.31 1.51 -1.45 1.62 1.52 0.95", "147 (In2Zn) 1.94 2.08 5.80 5.42 6.03 5.80 0.17", "148 (In4) 2.13 2.35 -1.68 -1.55 -1.78 -1.67 0.60", "149 (In3Ga) 2.02 2.25 -2.31 -2.27 -2.36 -2.32 0.38", "150 (InGa2) 1.81 2.09 6.41 6.06 6.61 6.42 0.42", "151 (In2Ga2) 1.90 2.43 3.68 3.45 3.82 3.69 0.26", "152 (InGa2) 1.82 2.10 4.82 4.59 4.94 4.82 0.69", "153 (In3Ga) 2.06 2.26 -2.58 -2.49 -2.73 -2.57 0.67", "154 (In2Ga2) 1.85 2.22 2.52 2.32 2.72 2.52 0.45", "155 (In3Ga) 1.87 2.30 2.64 2.51 2.72 2.62 0.34", "156 (GaZn2) 1.82 1.93 -3.85 -3.59 -4.04 -3.87 0.73", "157 (In2Ga) 1.85 2.19 4.52 4.16 4.75 4.53 0.33", "158 (In2Ga2) 1.88 2.45 2.63 2.48 2.72 2.62 0.39", "159 (In3Zn) 2.09 2.19 -2.60 -2.40 -2.79 -2.60 0.83", "160 (In3Zn) 2.12 2.24 3.29 3.13 3.42 3.27 0.72", "161 (InGa2) 1.83 2.27 -5.61 -5.31 -5.80 -5.62 0.69", "162 (In3Zn) 2.02 2.21 1.58 1.53 1.66 1.58 0.71", "163 (In2GaZn) 1.83 2.20 -2.78 -2.61 -2.94 -2.79 0.07", "164 (InGa2Zn) 1.85 2.25 -2.53 -2.44 -2.60 -2.54 0.36", "165 (InGa2Zn) 1.93 2.38 -1.22 -1.12 -1.29 -1.22 0.75", "166 (In3Ga) 1.82 2.52 3.58 3.35 3.72 3.57 0.79", "167 (In2GaZn) 1.91 2.24 3.27 3.10 3.42 3.27 0.14", "168 (In3) 2.03 2.07 5.51 5.02 5.85 5.51 0.22", "169 (In2Zn) 1.97 2.11 4.49 4.15 4.77 4.48 0.37", "170 (In2Ga) 1.81 2.13 5.39 5.00 5.65 5.40 0.77", "171 (Ga2Zn) 1.85 2.00 5.69 5.30 5.90 5.70 0.68", "172 (In3Ga) 2.09 2.24 2.62 2.57 2.63 2.60 0.42", "173 (In3Ga) 1.85 2.41 2.53 2.38 2.67 2.53 0.56"], "mean_size_of_C_Q_MHz": {"all": {"r²SCAN": 3.73, "LAK": 3.5, "HSE06": 3.89, "semicore r²SCAN": 3.73}, "the 46 with 3 metals": {"r²SCAN": 4.8, "LAK": 4.47, "HSE06": 5.01, "semicore r²SCAN": 4.8}, "the 55 with 4 metals": {"r²SCAN": 2.85, "LAK": 2.7, "HSE06": 2.97, "semicore r²SCAN": 2.85}}}, "run_times": ["r²SCAN ground state, with core levels and field gradients, in VASP (174 atoms): 548 s on 16 vCPUs (AMD EPYC).", "LAK ground state, with core levels and field gradients, in VASP (174 atoms): 793 s on 16 vCPUs (AMD EPYC).", "HSE06 ground state, with core levels and field gradients, in VASP (174 atoms): 3,975 s on 16 vCPUs (AMD EPYC).", "semicore r²SCAN ground state, with core levels and field gradients, in VASP (174 atoms): 3,607 s on 16 vCPUs (Intel Xeon)."]}